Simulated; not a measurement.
{"formula": "Y2NiIr3Ga4", "space_group": "P-4m2", "property": "Mössbauer parameters", "of": {"nucleus": "193Ir"}, "method": {"name": "r²SCAN", "program": "dft", "known_error": "These runs use's own PAW data, which differ from the ground state's."}, "notes": ["Spin–orbit coupling is left out, which can move the gradients at and beside Ir. In our tests it moved some heavy elements' by next to nothing, and Bi's in Bi₂Se₃ by over half."], "structure": {"cell": {"a": 4.066, "c": 10.558}, "sites": [["Y", "2g", 0, 0.5, 0.2433], ["Ni", "1a", 0, 0, 0], ["Ir", "1b", 0.5, 0.5, 0], ["Ir", "2g", 0, 0.5, 0.6403], ["Ga", "1c", 0.5, 0.5, 0.5], ["Ga", "1d", 0, 0, 0.5], ["Ga", "2g", 0, 0.5, 0.8742]], "relaxed_in": "r²SCAN", "starting_structure": "a calculated one from the Alexandria database"}, "values": {"sites": {"Ir1": {"isomer_shift_mm_per_s": 0.29, "quadrupole_splitting_mm_per_s": 1.64, "Vzz_1e21_V_per_m2": 10.7, "asymmetry": 0, "Vzz_axis": "along c"}, "Ir2": {"isomer_shift_mm_per_s": 1.21, "quadrupole_splitting_mm_per_s": -2.01, "Vzz_1e21_V_per_m2": -13.1, "asymmetry": 0.01, "Vzz_axis": "along c (towards a neighbouring Ga)"}}, "mean_isomer_shift_mm_per_s": 0.9}, "ground_state": {"method": "r²SCAN", "program": "dft", "energy_above_hull_meV_per_atom": 28, "magnetic_order": "none"}, "notes_on_the_results": {"notes": ["The parameters are for atoms at rest. Velocities are for the γ ray of 73 keV. The splitting has the sign of eQVzz, for the ground level's tabulated quadrupole moment Q of +751 mb (Stone, IAEA, INDC(NDS)-0833, 2021). A site's number counts its element's sites in the structure's order.", "By Löwdin's projections in the DFT code, Ir1's d orbitals hold 8.13 electrons, and dxy + dx²−y² − (dxz + dyz)/2 − dz² is −0.07, with z along the axis of Vzz; Ir2's d orbitals hold 8.21 electrons, and dxy + dx²−y² − (dxz + dyz)/2 − dz² is +0.06, with z along the axis of Vzz. These counts move charge from anions to cations, so they compare only between sites with like neighbours, and to about 0.03 electron. A positive imbalance makes Vzz more positive, but uneven p orbitals, which aren't counted, often outweigh it.", "The isomer shift is against Ir metal, from the density at the nucleus by a straight line that is fitted to the measured shifts of 7 sites. So few sites make the known error itself unsure, and five of them are complex ions, which we calculated in salts of our own choice."]}, "run_times": {"this_property": ["r²SCAN single point with electric field gradients (10 atoms, 2,250 k-points): 3.7 min on 4 vCPUs (Intel Xeon).", "r²SCAN single point with electric field gradients on a coarser k-mesh as a check (10 atoms, 1,024 k-points): 34 s on 4 vCPUs (Intel Xeon).", "r²SCAN single point (10 atoms, 486 k-points): 50 s on 4 vCPUs (AMD EPYC).", "Together these used 20 vCPU-minutes."]}}